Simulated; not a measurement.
{"formula": "K5Na(S2O6)2Cl2", "space_group": "P4/mnc", "property": "infrared spectrum", "method": {"name": "r²SCAN, from the harmonic vibrations at Γ and the Born charges", "program": "dft", "known_error": "In our tests of r²SCAN on 200 measured infrared and Raman lines of 41 crystals, half of the frequencies were within 1.6% and nine in ten within 7%, soft ones worst, but no intensity was compared with a measurement."}, "notes": ["By symmetry, the optical modes are 9A1g + 9B1g + 8B2g + 15Eg, seen in Raman spectra alone; 9A2u + 22Eu, seen in infrared spectra alone; and 9A1u + 10A2g + 7B1u + 6B2u, seen in neither.", "Only a few kinds of bond are examined in naming a mode's motion, so it may also stretch others.", "The lines are at their harmonic, transverse frequencies, and a negative one is imaginary. Stability away from Γ wasn't calculated. Intensities are areas, averaged over directions and for a mole of the formula as it's written. A relative one has the largest as 100, and is null where symmetry forbids the line. Brackets give the direction of the field that is absorbed. Only the main shares of the kinetic energy are given.", "The remaining notes are on the crystal's structure and ground state.", "The gap in r²SCAN is typically 20 to 30% too narrow, by our tests."], "values": {"infrared_active_lines": 31, "strongest_line_cm-1": null, "as_calculated_for_the_unstable_structure": {"strongest_line_cm-1": 1225, "its_intensity_km_per_mol": 2220, "total_intensity_km_per_mol": 7990, "highest_polar_longitudinal_frequency_cm-1": 1272, "lines": [{"frequency_cm-1": -44, "symmetry": "Eg", "relative_intensity": null, "raman_active": true, "kinetic_energy": "O 90%", "motion": "turns SO₃ groups"}, {"frequency_cm-1": 30, "symmetry": "Eg", "relative_intensity": null, "raman_active": true, "kinetic_energy": "O 97%", "motion": "turns SO₃ groups"}, {"frequency_cm-1": 33, "symmetry": "A2u (∥ c)", "relative_intensity": 0, "raman_active": false, "kinetic_energy": "O 71%", "motion": "turns SO₃ groups"}, {"frequency_cm-1": 43, "symmetry": "Eu (⊥ c)", "relative_intensity": 5, "raman_active": false, "kinetic_energy": "K 84%"}, {"frequency_cm-1": 50, "symmetry": "Eu (⊥ c)", "relative_intensity": 0, "raman_active": false, "kinetic_energy": "K 74%, O 16%"}, {"frequency_cm-1": 51, "symmetry": "B1u", "relative_intensity": null, "raman_active": false, "kinetic_energy": "O 87%", "motion": "turns SO₃ groups"}, {"frequency_cm-1": 56, "symmetry": "Eu (⊥ c)", "relative_intensity": 0, "raman_active": false, "kinetic_energy": "O 43%, S 29%, K 25%", "motion": "shifts SO₃ groups"}, {"frequency_cm-1": 59, "symmetry": "Eg", "relative_intensity": null, "raman_active": true, "kinetic_energy": "K 46%, O 26%, Cl 22%"}, {"frequency_cm-1": 67, "symmetry": "A1u", "relative_intensity": null, "raman_active": false, "kinetic_energy": "O 68%, K 31%", "motion": "turns SO₃ groups"}, {"frequency_cm-1": 73, "symmetry": "B2u", "relative_intensity": null, "raman_active": false, "kinetic_energy": "O 79%, K 17%", "motion": "turns SO₃ groups"}, {"frequency_cm-1": 75, "symmetry": "Eu (⊥ c)", "relative_intensity": 0, "raman_active": false, "kinetic_energy": "O 41%, S 32%", "motion": "shifts SO₃ groups"}, {"frequency_cm-1": 75, "symmetry": "A1g", "relative_intensity": null, "raman_active": true, "kinetic_energy": "O 53%, K 33%"}, {"frequency_cm-1": 77, "symmetry": "B1g", "relative_intensity": null, "raman_active": true, "kinetic_energy": "O 63%, K 22%, S 16%", "motion": "shifts SO₃ groups"}, {"frequency_cm-1": 77, "symmetry": "Eg", "relative_intensity": null, "raman_active": true, "kinetic_energy": "O 58%, K 30%"}, {"frequency_cm-1": 78, "symmetry": "Eu (⊥ c)", "relative_intensity": 0, "raman_active": false, "kinetic_energy": "O 43%, S 34%", "motion": "shifts SO₃ groups"}, {"frequency_cm-1": 82, "symmetry": "A2g", "relative_intensity": null, "raman_active": false, "kinetic_energy": "O 69%, S 19%", "motion": "shifts SO₃ groups"}, {"frequency_cm-1": 83, "symmetry": "A1u", "relative_intensity": null, "raman_active": false, "kinetic_energy": "Cl 43%, K 31%, Na 18%"}, {"frequency_cm-1": 84, "symmetry": "B2g", "relative_intensity": null, "raman_active": true, "kinetic_energy": "O 79%, S 21%", "motion": "shifts SO₃ groups"}, {"frequency_cm-1": 84, "symmetry": "B2u", "relative_intensity": null, "raman_active": false, "kinetic_energy": "O 62%, S 31%", "motion": "shifts SO₃ groups"}, {"frequency_cm-1": 84, "symmetry": "Eu (⊥ c)", "relative_intensity": 3, "raman_active": false, "kinetic_energy": "K 57%, O 17%"}, {"frequency_cm-1": 87, "symmetry": "B1u", "relative_intensity": null, "raman_active": false, "kinetic_energy": "O 65%, S 23%", "motion": "shifts SO₃ groups"}, {"frequency_cm-1": 88, "symmetry": "Eg", "relative_intensity": null, "raman_active": true, "kinetic_energy": "O 57%, K 23%"}, {"frequency_cm-1": 90, "symmetry": "B1u", "relative_intensity": null, "raman_active": false, "kinetic_energy": "K 90%"}, {"frequency_cm-1": 97, "symmetry": "B1g", "relative_intensity": null, "raman_active": true, "kinetic_energy": "K 85%"}, {"frequency_cm-1": 99, "symmetry": "A1u", "relative_intensity": null, "raman_active": false, "kinetic_energy": "O 52%, S 35%", "motion": "shifts SO₃ groups"}, {"frequency_cm-1": 102, "symmetry": "Eg", "relative_intensity": null, "raman_active": true, "kinetic_energy": "K 70%, O 22%"}, {"frequency_cm-1": 106, "symmetry": "Eu (⊥ c)", "relative_intensity": 8, "raman_active": false, "kinetic_energy": "K 78%"}, {"frequency_cm-1": 106, "symmetry": "A2u (∥ c)", "relative_intensity": 12, "raman_active": false, "kinetic_energy": "K 53%, O 32%"}, {"frequency_cm-1": 108, "symmetry": "A1u", "relative_intensity": null, "raman_active": false, "kinetic_energy": "K 69%, O 28%"}, {"frequency_cm-1": 109, "symmetry": "Eg", "relative_intensity": null, "raman_active": true, "kinetic_energy": "K 78%"}, {"frequency_cm-1": 110, "symmetry": "A1g", "relative_intensity": null, "raman_active": true, "kinetic_energy": "K 66%, O 26%"}, {"frequency_cm-1": 111, "symmetry": "Eu (⊥ c)", "relative_intensity": 0, "raman_active": false, "kinetic_energy": "K 69%"}, {"frequency_cm-1": 112, "symmetry": "A2u (∥ c)", "relative_intensity": 0, "raman_active": false, "kinetic_energy": "K 63%, O 22%"}, {"frequency_cm-1": 118, "symmetry": "B1u", "relative_intensity": null, "raman_active": false, "kinetic_energy": "K 97%"}, {"frequency_cm-1": 121, "symmetry": "B1g", "relative_intensity": null, "raman_active": true, "kinetic_energy": "K 93%"}, {"frequency_cm-1": 124, "symmetry": "B2u", "relative_intensity": null, "raman_active": false, "kinetic_energy": "K 72%, O 23%"}, {"frequency_cm-1": 127, "symmetry": "A2g", "relative_intensity": null, "raman_active": false, "kinetic_energy": "K 77%"}, {"frequency_cm-1": 130, "symmetry": "A2u (∥ c)", "relative_intensity": 2, "raman_active": false, "kinetic_energy": "K 64%, Na 18%"}, {"frequency_cm-1": 137, "symmetry": "B2g", "relative_intensity": null, "raman_active": true, "kinetic_energy": "K 99%"}, {"frequency_cm-1": 143, "symmetry": "Eg", "relative_intensity": null, "raman_active": true, "kinetic_energy": "Cl 93%"}, {"frequency_cm-1": 148, "symmetry": "Eu (⊥ c)", "relative_intensity": 0, "raman_active": false, "kinetic_energy": "Cl 88%"}, {"frequency_cm-1": 148, "symmetry": "A2g", "relative_intensity": null, "raman_active": false, "kinetic_energy": "K 96%"}, {"frequency_cm-1": 163, "symmetry": "A1g", "relative_intensity": null, "raman_active": true, "kinetic_energy": "Cl 99%"}, {"frequency_cm-1": 163, "symmetry": "Eu (⊥ c)", "relative_intensity": 7, "raman_active": false, "kinetic_energy": "Cl 53%, K 45%"}, {"frequency_cm-1": 165, "symmetry": "Eg", "relative_intensity": null, "raman_active": true, "kinetic_energy": "Cl 55%, K 42%"}, {"frequency_cm-1": 168, "symmetry": "A1u", "relative_intensity": null, "raman_active": false, "kinetic_energy": "K 55%, Na 19%, Cl 18%"}, {"frequency_cm-1": 175, "symmetry": "A2u (∥ c)", "relative_intensity": 0, "raman_active": false, "kinetic_energy": "K 72%"}, {"frequency_cm-1": 179, "symmetry": "A2g", "relative_intensity": null, "raman_active": false, "kinetic_energy": "Cl 81%, K 18%"}, {"frequency_cm-1": 186, "symmetry": "Eu (⊥ c)", "relative_intensity": 10, "raman_active": false, "kinetic_energy": "O 49%, Na 46%"}, {"frequency_cm-1": 186, "symmetry": "Eu (⊥ c)", "relative_intensity": 0, "raman_active": false, "kinetic_energy": "O 48%, Na 48%"}, {"frequency_cm-1": 210, "symmetry": "A2u (∥ c)", "relative_intensity": 0, "raman_active": false, "kinetic_energy": "O 80%", "motion": "turns SO₃ groups"}, {"frequency_cm-1": 211, "symmetry": "A1u", "relative_intensity": null, "raman_active": false, "kinetic_energy": "O 38%, Na 38%, Cl 21%"}, {"frequency_cm-1": 212, "symmetry": "A2u (∥ c)", "relative_intensity": 5, "raman_active": false, "kinetic_energy": "Na 49%, Cl 31%"}, {"frequency_cm-1": 213, "symmetry": "B1u", "relative_intensity": null, "raman_active": false, "kinetic_energy": "O 96%", "motion": "turns SO₃ groups"}, {"frequency_cm-1": 213, "symmetry": "A1u", "relative_intensity": null, "raman_active": false, "kinetic_energy": "O 58%, Na 24%", "motion": "turns SO₃ groups"}, {"frequency_cm-1": 226, "symmetry": "B2u", "relative_intensity": null, "raman_active": false, "kinetic_energy": "O 95%", "motion": "turns SO₃ groups"}, {"frequency_cm-1": 273, "symmetry": "Eu (⊥ c)", "relative_intensity": 2, "raman_active": false, "kinetic_energy": "O 57%, Na 39%", "motion": "turns SO₃ groups"}, {"frequency_cm-1": 273, "symmetry": "Eu (⊥ c)", "relative_intensity": 0, "raman_active": false, "kinetic_energy": "O 58%, Na 38%", "motion": "turns SO₃ groups"}, {"frequency_cm-1": 281, "symmetry": "A2g", "relative_intensity": null, "raman_active": false, "kinetic_energy": "O 77%, S 23%", "motion": "shifts SO₃ groups"}, {"frequency_cm-1": 282, "symmetry": "A1g", "relative_intensity": null, "raman_active": true, "kinetic_energy": "O 77%, S 23%", "motion": "shifts SO₃ groups"}, {"frequency_cm-1": 283, "symmetry": "B1g", "relative_intensity": null, "raman_active": true, "kinetic_energy": "O 76%, S 23%", "motion": "shifts SO₃ groups"}, {"frequency_cm-1": 288, "symmetry": "B2g", "relative_intensity": null, "raman_active": true, "kinetic_energy": "O 75%, S 24%", "motion": "shifts SO₃ groups"}, {"frequency_cm-1": 320, "symmetry": "Eg", "relative_intensity": null, "raman_active": true, "kinetic_energy": "O 88%", "motion": "turns SO₃ groups"}, {"frequency_cm-1": 321, "symmetry": "Eg", "relative_intensity": null, "raman_active": true, "kinetic_energy": "O 88%", "motion": "turns SO₃ groups"}, {"frequency_cm-1": 335, "symmetry": "B1g", "relative_intensity": null, "raman_active": true, "kinetic_energy": "O 89%", "motion": "turns SO₃ groups"}, {"frequency_cm-1": 335, "symmetry": "B2g", "relative_intensity": null, "raman_active": true, "kinetic_energy": "O 90%", "motion": "turns SO₃ groups"}, {"frequency_cm-1": 342, "symmetry": "A1g", "relative_intensity": null, "raman_active": true, "kinetic_energy": "O 89%", "motion": "turns SO₃ groups"}, {"frequency_cm-1": 343, "symmetry": "A2g", "relative_intensity": null, "raman_active": false, "kinetic_energy": "O 88%", "motion": "turns SO₃ groups"}, {"frequency_cm-1": 498, "symmetry": "B1u", "relative_intensity": null, "raman_active": false, "kinetic_energy": "O 85%, S 15%", "motion": "bends SO₃ groups"}, {"frequency_cm-1": 499, "symmetry": "B2u", "relative_intensity": null, "raman_active": false, "kinetic_energy": "O 85%", "motion": "bends SO₃ groups"}, {"frequency_cm-1": 500, "symmetry": "A2u (∥ c)", "relative_intensity": 5, "raman_active": false, "kinetic_energy": "O 85%", "motion": "bends SO₃ groups"}, {"frequency_cm-1": 504, "symmetry": "Eu (⊥ c)", "relative_intensity": 0, "raman_active": false, "kinetic_energy": "O 84%, S 15%", "motion": "bends SO₃ groups"}, {"frequency_cm-1": 504, "symmetry": "A1u", "relative_intensity": null, "raman_active": false, "kinetic_energy": "O 87%", "motion": "bends SO₃ groups"}, {"frequency_cm-1": 504, "symmetry": "Eu (⊥ c)", "relative_intensity": 6, "raman_active": false, "kinetic_energy": "O 84%, S 15%", "motion": "bends SO₃ groups"}, {"frequency_cm-1": 532, "symmetry": "Eg", "relative_intensity": null, "raman_active": true, "kinetic_energy": "O 76%, S 24%", "motion": "bends SO₃ groups"}, {"frequency_cm-1": 532, "symmetry": "Eg", "relative_intensity": null, "raman_active": true, "kinetic_energy": "O 76%, S 24%", "motion": "bends SO₃ groups"}, {"frequency_cm-1": 537, "symmetry": "B2g", "relative_intensity": null, "raman_active": true, "kinetic_energy": "O 74%, S 26%", "motion": "bends SO₃ groups"}, {"frequency_cm-1": 537, "symmetry": "B1g", "relative_intensity": null, "raman_active": true, "kinetic_energy": "O 74%, S 26%", "motion": "bends SO₃ groups"}, {"frequency_cm-1": 540, "symmetry": "A1g", "relative_intensity": null, "raman_active": true, "kinetic_energy": "O 75%, S 25%", "motion": "bends SO₃ groups"}, {"frequency_cm-1": 542, "symmetry": "A2g", "relative_intensity": null, "raman_active": false, "kinetic_energy": "O 76%, S 24%", "motion": "bends SO₃ groups"}, {"frequency_cm-1": 566, "symmetry": "Eu (⊥ c)", "relative_intensity": 2, "raman_active": false, "kinetic_energy": "S 51%, O 49%", "motion": "bends SO₃ groups"}, {"frequency_cm-1": 571, "symmetry": "Eu (⊥ c)", "relative_intensity": 52, "raman_active": false, "kinetic_energy": "S 50%, O 49%", "motion": "bends SO₃ groups"}, {"frequency_cm-1": 694, "symmetry": "A2g", "relative_intensity": null, "raman_active": false, "kinetic_energy": "S 54%, O 46%", "motion": "bends SO₃ groups"}, {"frequency_cm-1": 694, "symmetry": "A1g", "relative_intensity": null, "raman_active": true, "kinetic_energy": "S 54%, O 46%", "motion": "bends SO₃ groups"}, {"frequency_cm-1": 696, "symmetry": "B1g", "relative_intensity": null, "raman_active": true, "kinetic_energy": "S 53%, O 47%", "motion": "bends SO₃ groups"}, {"frequency_cm-1": 697, "symmetry": "B2g", "relative_intensity": null, "raman_active": true, "kinetic_energy": "S 53%, O 47%", "motion": "bends SO₃ groups"}, {"frequency_cm-1": 984, "symmetry": "Eu (⊥ c)", "relative_intensity": 0, "raman_active": false, "kinetic_energy": "O 93%", "motion": "stretches S–O symmetrically"}, {"frequency_cm-1": 988, "symmetry": "Eu (⊥ c)", "relative_intensity": 43, "raman_active": false, "kinetic_energy": "O 93%", "motion": "stretches S–O symmetrically"}, {"frequency_cm-1": 1091, "symmetry": "A2g", "relative_intensity": null, "raman_active": false, "kinetic_energy": "O 78%, S 22%", "motion": "stretches S–O symmetrically"}, {"frequency_cm-1": 1091, "symmetry": "A1g", "relative_intensity": null, "raman_active": true, "kinetic_energy": "O 78%, S 22%", "motion": "stretches S–O symmetrically"}, {"frequency_cm-1": 1091, "symmetry": "B1g", "relative_intensity": null, "raman_active": true, "kinetic_energy": "O 78%, S 22%", "motion": "stretches S–O symmetrically"}, {"frequency_cm-1": 1091, "symmetry": "B2g", "relative_intensity": null, "raman_active": true, "kinetic_energy": "O 78%, S 22%", "motion": "stretches S–O symmetrically"}, {"frequency_cm-1": 1204, "symmetry": "Eg", "relative_intensity": null, "raman_active": true, "kinetic_energy": "O 55%, S 45%", "motion": "stretches S–O antisymmetrically"}, {"frequency_cm-1": 1216, "symmetry": "Eg", "relative_intensity": null, "raman_active": true, "kinetic_energy": "O 56%, S 44%", "motion": "stretches S–O antisymmetrically"}, {"frequency_cm-1": 1219, "symmetry": "B1g", "relative_intensity": null, "raman_active": true, "kinetic_energy": "O 56%, S 44%", "motion": "stretches S–O antisymmetrically"}, {"frequency_cm-1": 1220, "symmetry": "B1u", "relative_intensity": null, "raman_active": false, "kinetic_energy": "O 56%, S 44%", "motion": "stretches S–O antisymmetrically"}, {"frequency_cm-1": 1224, "symmetry": "B2g", "relative_intensity": null, "raman_active": true, "kinetic_energy": "O 56%, S 44%", "motion": "stretches S–O antisymmetrically"}, {"frequency_cm-1": 1225, "symmetry": "A2u (∥ c)", "relative_intensity": 100, "raman_active": false, "kinetic_energy": "O 56%, S 44%", "motion": "stretches S–O antisymmetrically"}, {"frequency_cm-1": 1230, "symmetry": "A1g", "relative_intensity": null, "raman_active": true, "kinetic_energy": "O 56%, S 44%", "motion": "stretches S–O antisymmetrically"}, {"frequency_cm-1": 1234, "symmetry": "A2g", "relative_intensity": null, "raman_active": false, "kinetic_energy": "O 56%, S 44%", "motion": "stretches S–O antisymmetrically"}, {"frequency_cm-1": 1236, "symmetry": "B2u", "relative_intensity": null, "raman_active": false, "kinetic_energy": "O 56%, S 44%", "motion": "stretches S–O antisymmetrically"}, {"frequency_cm-1": 1247, "symmetry": "Eu (⊥ c)", "relative_intensity": 57, "raman_active": false, "kinetic_energy": "O 56%, S 44%", "motion": "stretches S–O antisymmetrically"}, {"frequency_cm-1": 1252, "symmetry": "Eu (⊥ c)", "relative_intensity": 39, "raman_active": false, "kinetic_energy": "O 56%, S 44%", "motion": "stretches S–O antisymmetrically"}, {"frequency_cm-1": 1275, "symmetry": "A1u", "relative_intensity": null, "raman_active": false, "kinetic_energy": "O 56%, S 43%", "motion": "stretches S–O antisymmetrically"}]}}, "structure": {"cell": {"a": 8.511, "c": 11.563}, "sites": [["K", "2a", 0, 0, 0], ["K", "8g", 0.1843, 0.6843, 0.25], ["Na", "2b", 0, 0, 0.5], ["S", "8h", 0.1039, 0.4288, 0], ["Cl", "4e", 0, 0, 0.2644], ["O", "8h", 0.2299, 0.5451, 0], ["O", "16i", 0.0926, 0.3355, 0.1058]], "relaxed_in": "r²SCAN", "starting_structure": "a calculated one from the Materials Project"}, "ground_state": {"method": "r²SCAN", "program": "dft", "energy_above_hull_meV_per_atom": 18, "magnetic_order": "none"}, "notes_on_the_results": {"notes": ["No line or strength counts as a value, since the structure is unstable.", "The Born charges, as means over directions and each element's atoms, are 1.20 for K, 1.16 for Na, 2.67 for S, −1.08 for Cl and −1.31 for O. A line's dipole needn't follow from the mean Born charges, since their principal values run from −2.12 to −0.83 for O.", "An imaginary frequency means that in r²SCAN the crystal would distort along that vibration. Moving the atoms along the vibration at 44i cm⁻¹ would lower the space group to C2/c or P2_1/c, or further, depending on how its components are combined."]}, "run_times": {"this_property": ["r²SCAN DFPT Γ-point phonons, permittivity and Born charges with their ground state (48 atoms, 18 k-points, further k-points of its own for the field's response): 5.8 min on 16 vCPUs (Intel Xeon)."]}}